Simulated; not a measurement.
{"formula": "Sc4CS", "space_group": "C2/m", "property": "orbital make-up of the electronic states", "method": {"name": "r²SCAN, with Löwdin's projections of the states", "program": "our DFT code", "known_error": "In our tests on 61 crystals, our DFT code and VASP agreed within 0.05 eV on a centre and 1 point on a share nine times in ten, but another choice of orbitals often changes a share by 10 to 60% of itself, and typically moves a centre by 0.1 eV, or by 0.3 for an early metal's d and 0.7 for a metal's p."}, "notes": ["Our DFT code projects the states on free atoms' orbitals, made orthogonal by Löwdin's method, and our own script averages over energy, so counts and shares are approximate.", "A shell's centre is the mean energy of the middle 80% of its filled states, over all its element's atoms, and its marks are the means around their 10% and 90% points. Its count includes its share of the bonds, so a formally empty shell has one too.", "Energies are from the Fermi level, and states are counted down to −17 eV. A shell may have gaps between its marks, so its centre is a mean and needn't be a level. Weight in a distant band can pull a mark far out, and the centre too.", "Densities of states are of both spins, and are converged to about 5%, except beside narrow peaks and in dips. Those at the Fermi level are averaged over about 0.1 eV, so beside a steep edge they take in its tail.", "The rest of the states lies in shells that aren't named, such as most elements' outer s, or in no orbital, as between the atoms. Most metals' empty p shells aren't projected on, so their neighbours' counts and shares take in part of that weight.", "The d shell of Sc is wide enough to take in part of the neighbours' states, so its weight in the filled states and at the Fermi level can be too high."], "caution": "The crystal's structure or ground state is in some doubt; see the notes after the results.", "values": {"filled_shells": {"Sc 3d": {"electrons_per_atom": 1.8, "centre_eV": -1.92, "lower_mark_eV": -6.8, "upper_mark_eV": -0.2}, "C 2p": {"electrons_per_atom": 3.5, "centre_eV": -2.55, "lower_mark_eV": -3.4, "upper_mark_eV": -1.6}, "S 3p": {"electrons_per_atom": 4.7, "centre_eV": -5.29, "lower_mark_eV": -6.0, "upper_mark_eV": -3.6}}, "states_at_the_fermi_level_per_eV_per_atom": 0.59, "mean_states_per_eV_per_atom_in_ranges_from_the_fermi_level": {"−1.5 to 0 eV": 0.61, "−0.3 to 0 eV": 0.72, "0 to 0.3 eV": 0.44, "0 to 1.5 eV": 0.69}, "shares_at_the_fermi_level_percent": {"Sc 3d": 86, "C 2p": 2, "S 3p": 1, "the rest": 10}, "states_at_the_fermi_level_per_eV_per_atom_of_its_element": {"Sc 3d": 0.76, "C 2p": 0.077, "S 3p": 0.036}}, "structure": {"cell": {"a": 12.629, "b": 3.44, "c": 6.09, "beta": 117.47}, "sites": [["Sc", "4i", 0.1216, 0, 0.8169], ["Sc", "4i", 0.3846, 0, 0.7482], ["C", "2a", 0, 0, 0], ["S", "2d", 0, 0.5, 0.5]], "relaxed_in": "r²SCAN", "starting_structure": "a calculated one from the Alexandria database"}, "ground_state": {"method": "r²SCAN", "program": "our DFT code", "energy_above_hull_meV_per_atom": 65, "magnetic_order": "antiferromagnetic"}, "notes_on_the_results": {"notes": ["Within 1.5 eV of the Fermi level the density of states, per eV and atom and averaged over about 0.1 eV, is highest (1.31) at +0.65 eV. It stays above half of that from +0.48 to +1.18 eV. Within 1.5 eV of the Fermi level it is lowest (0.34) at +0.35 eV.", "The remaining notes are on the crystal's structure and ground state.", "Another structure of this formula, one from Alexandria in space group Imma, lies 14 meV per atom below the crystal.", "Only some starts reach its moments, and DFT often gives such a metal moments that the real one lacks, so this one's may not be real."]}, "run_times": {"this_property": ["Our DFT code, r²SCAN single point with density of states (6 atoms, 847 k-points, 4,800-point k-mesh for the density of states, spin-polarised): 3.3 min on 16 vCPUs (Intel Xeon)."]}}